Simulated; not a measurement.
{"formula": "Y3CoGa3Ge2", "space_group": "P-62m", "property": "relaxed structure and formation energy", "method": {"name": "r²SCAN", "program": "dft", "known_error": "On magnetic metals in our tests, it missed measured formation enthalpies by 0.08 eV per atom and volumes by 2% on average. Its competing phases and elements may have used any of our builds. Put on one zero, their energies agreed within 0.13 meV per atom in nine of ten, but about one magnetic run in fifty ended in another state."}, "notes": ["A learned potential took the relaxation's first steps, and DFT finished it. No distortion of lower symmetry was looked for, except any that an order of spins or orbitals brings, so the crystal may be unstable against one.", "The hull is built from a list of measured and predicted phases of these elements, in the same method. Most of those were relaxed by a learned potential and then loosely by DFT, which in a few left the potential's cell as it was.", "In our tests the cohesive energies of 22 transition metals missed by 0.4 eV per atom on average, and a compound carries its elements' errors in proportion.", "The states at the Fermi level are averaged over about 0.1 eV.", "Our list of phases has no other structure of this formula, so none was compared.", "r²SCAN puts the magnetic metals Cr, Fe and Co too low in energy beside many of their compounds, so one that has been made can seem unstable, most of all where that element is among its competing phases. In our tests, the formation energies of CoSb, Co₂P, Zr₂Co, HfCo₂, FeGe, FeSi and Cr₃Si lay about 0.1 to 0.2 eV per atom above measured ones, but those of Pt's alloys with Cr or Fe (CrPt₃, FePt, FePt₃ and Fe₃Pt) lay about as far below."], "caution": "Some of these results are doubtful; see the notes after them.", "values": {"formation_energy_eV_per_atom": -0.737, "energy_above_hull_meV_per_atom": 22, "cohesive_energy_eV_per_atom": 4.44, "band_gap_eV": 0.0, "states_at_fermi_level_per_eV_per_atom": 0.27, "unenhanced_sommerfeld_coefficient_mJ_per_K2_per_mol_of_atoms": 0.65, "density_g_per_cm3": 6.58, "volume_Å3_per_atom": 19.07, "magnetic_order": "antiferromagnetic", "kind_of_order_is_decided_in_this_method": false, "net_moment_μB_per_formula_unit": 0.0, "dimensions_of_bonding": 3, "is_polar": false, "nearest_neighbours_Å": {"Co–Ga": 2.59, "Ga–Ge": 2.76, "Y–Co": 2.76}, "neighbours": {"Y": "1 Co at 2.76 Å, 4 Ge at 2.96 Å, 6 Ga (4 at 3.16 and 2 at 3.32 Å) and 4 Y at 3.67 Å", "Co": "6 Ga at 2.59 Å and 3 Y at 2.76 Å", "Ga": "2 Co at 2.59 Å, 2 Ga at 2.72 Å, 2 Ge at 2.76 Å and 6 Y (4 at 3.16 and 2 at 3.32 Å)", "Ge": "3 Ga at 2.76 Å and 6 Y at 2.96 Å"}, "lowest_mixture_of_other_formulas": [{"formula": "YGa2", "space_group": "P6/mmm", "share_of_atoms": 0.5, "formation_energy_eV_per_atom": -0.773, "structure_is_from": "the Materials Project"}, {"formula": "YCo2Ge2", "space_group": "I4/mmm", "share_of_atoms": 0.278, "formation_energy_eV_per_atom": -0.557, "structure_is_from": "the Materials Project"}, {"formula": "YGe", "space_group": "Cmcm", "share_of_atoms": 0.222, "formation_energy_eV_per_atom": -0.977, "structure_is_from": "the Materials Project"}], "energy_above_that_mixture_meV_per_atom": 22}, "structure": {"cell": {"a": 6.935, "c": 4.12}, "sites": [["Y", "3f", 0.3987, 0, 0], ["Co", "1a", 0, 0, 0], ["Ga", "3g", 0.7734, 0, 0.5], ["Ge", "2d", "1/3", "2/3", 0.5]], "relaxed_in": "r²SCAN", "before_relaxation": {"source": "a calculated one from the Alexandria database", "space_group": "P-62m", "cell": {"a": 6.98, "c": 4.136}, "sites": [["Y", "3f", 0.3993, 0, 0], ["Co", "1a", 0, 0, 0], ["Ga", "3g", 0.7728, 0, 0.5], ["Ge", "2d", "1/3", "2/3", 0.5]]}}, "notes_on_the_results": {"notes": ["The formation energy is relative to hcp Y (ferromagnetic in r²SCAN, unlike the real metal; the moments lower that metal by about 40 meV per Y atom), ferromagnetic fcc Co (lower in r²SCAN than its usual form), α-Ga and diamond Ge.", "The relaxed crystal is itself among the listed phases, one from Alexandria.", "The magnetic order is undecided, since the lowest states are too close to rank with confidence. DFT often gives a metal weak moments that the real one lacks, so this one's may not be real.", "Its electrons could fill whole bands, but these overlap the next by at least 1.47 eV."]}, "run_times": {"relaxation_and_ground_state": ["The learned potential PET-OMat, first guess at the structure, which DFT may not use (9 atoms): 12 s on 4 vCPUs (AMD EPYC).", "r²SCAN single point, 9 runs: from 11 s (9 atoms, 225 k-points, light settings) to 57 s (9 atoms, 588 k-points, spin-polarised) on 4 vCPUs (AMD EPYC), summing to 4.2 min.", "r²SCAN single point, 2 runs (18 atoms, spin-polarised): 25 s (294 k-points) and 35 s (180 k-points, light settings) on 16 vCPUs (AMD EPYC).", "r²SCAN relaxation, 2 runs (spin-polarised, 5 steps): 18 s (9 atoms, 324 k-points) and 40 s (18 atoms, 135 k-points) on 16 vCPUs (AMD EPYC).", "r²SCAN single point (18 atoms, 162 k-points, spin-polarised, light settings): 2.6 min on 16 vCPUs (AMD EPYC).", "r²SCAN single point with band energies (18 atoms, 294 k-points, bands at 78 k-points, spin-polarised): 41 s on 16 vCPUs (AMD EPYC).", "Together these used 1.7 vCPU-hours."]}}